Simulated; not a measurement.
{"title": "SiF₂ leaving (*Si)SiHF₂, on Si(111), with one H on each top Si atom", "sort": "elimination of a divalent product", "process": "chemical etching, by neutral molecules or atoms in a vacuum, with no ions, light or solvent", "equation": "(*Si)SiHF₂ → *SiH + SiF₂(g)", "notation": "A star marks an atom that is bound to the rest of the solid, a dot a dangling bond, and (g) one molecule or atom in the gas.", "surface": "Si(111), with one H on each top Si atom. In place of one H, a further Si atom with H, F and F was bound to the surface.", "series": [{"series": "A surface atom hands back one end group and leaves with two (the surface: Si(111), with one H on each top Si atom; the site: 1; the atom's end groups: HF₂; the atom's bonds to the solid: 1; the added atom: Si)", "what_changes": "the group that moves", "here": "H"}, {"series": "A surface atom hands back one end group and leaves with two (the surface: Si(111), with one H on each top Si atom; the site: 1; the atom's bonds to the solid: 1; the added atom: Si; the group that moves: H)", "what_changes": "the atom's end groups", "here": "HF₂"}], "method": {"slab": "The slab was cut from the bulk crystal, with 3 bilayers and an H-capped back. The lowest bilayer and its H are held. For this record DFT relaxed all but the 27 held atoms of the slab's 75 (Si₅₅H₁₈F₂), in a periodic cell of 11.53 by 11.53 Å at 120° (1.15 nm²) that is 25 Å high.", "dft": "Plane-wave PAW DFT, with a cutoff of 570 eV (around which the plane waves fade out), a 2×2 mesh of k-points shifted from Γ by 0.5 and 0.5 of a step, Gaussian smearing of 0.01 eV and a dipole correction. Each gas is one molecule in a box, at the same cutoff. Structures were converged on r²SCAN+rVV10's own forces, to 0.03 eV/Å unless a doubt says otherwise, by our optimiser, in which a learned potential only chooses the next point. Each energy is then a single point with a search for lower electronic states, magnetic ones included. The values in HSE06-D3(BJ), rev-vdW-DF2, RPBE and ωB97M-V are such single points on r²SCAN+rVV10's structures, and not those methods' own minima or saddles. RPBE has no dispersion term, so can put a state that dispersion binds, as it does a large adsorbed molecule, far too high.", "search": "Paths were searched with the potential PET-MAD (PET-MAD-S 1.6, learned from r²SCAN without spin), with D3(BJ) added. From 1 choice of reacting atoms it relaxed 110 poses with the bonds half made, tried to climb from 20 of them to saddles, and drove the bonds from 10 other starts, and found 22 paths, repeats included. 5 of the lowest paths were then tried in DFT. The record gives the lowest, preferring those without side reactions. Each saddle has a negative curvature in DFT, and was followed down on both sides. A lower path, or another reaction altogether, may exist. Beside those counts, a second search from 30 new starts, with another learned potential, offered DFT two further paths. The path that is given came from it. The lowest product was also sought by a second search, from new starts.", "clusters": "A value “on a cluster” is the slab's in ωB97M-V, plus the named method's less ωB97M-V's on H10F2Si5, which is cut from each structure around the reacting atoms, with H on its 9 cut bonds. A gas is its own cluster. Those runs are the DFT code's, all-electron and scalar-relativistic, with the functionals in x2c-TZVPPall with added diffuse functions, and with no counterpoise correction. CCSD(T) is on restricted Hartree–Fock orbitals, with a frozen core and frozen natural orbitals, in x2c-TZVPPall, and MP2 adds the step to x2c-QZVPPall with diffuse functions, without extrapolating. Whatever the cluster leaves out, such as most of a molecule's binding by dispersion, stays the hybrid's. As a test of the cut, the change from r²SCAN+rVV10 to ωB97M-V in the barrier differs by 0.04 eV between cluster and slab, or 2% of that value.", "zero_point_terms": "They are harmonic, from the vibrations of 8 atoms at and around the reacting bonds, with all the others held.", "warnings": "The optimiser's points go through the program's interface for dynamics, which can warn of a trajectory's energy whenever the search jumps to an unrelated structure. A real change of electronic state at a given structure shows against its single point, and is then listed as a doubt."}, "known_errors": ["Against seven measured activation energies of eliminations from silanes, halodisilanes and germanes in the gas, r²SCAN+rVV10 with zero-point terms was off by 0.18 eV on average (8%), and missed our mark on the changes between like reactions (0.28 eV off, or about 100% of their mean size). On those molecules ωB97M-V (7%) and CCSD(T) (5%) met our marks. Taking SiF₂, SiCl₂, GeCl₂ or GeBr₂ out of a whole dimer on a perfect (100) terrace needed about twice the energy that their measured desorption temperatures imply (2.1 eV or 93% more, for an assumed prefactor of 10¹⁴ per second), which missed our mark, so a real face probably loses them by another route.", "In a random 44 steps with a whole barrier, a harder search from another seed moved that by a mean 0.04 eV (3%), and lowered no highest saddle by over 0.05 eV, but in two it found only a barrier 0.3 or 0.5 eV (5 or 48%) higher. Of eight with a partial or stray path, it lowered one by 1.05 eV (75% of those barriers' mean). Of 11 with no barrier, it gave a saddle in one. ", "Energies are electronic ones, extrapolated to no smearing, with no zero-point, thermal or entropy terms and no spin–orbit coupling. They hold for this slab and coverage, and the slab's size wasn't varied for this case."], "reacting_bonds": {"mechanism_searched": "The reacting Si atom hands H to the Si atom below it, and leaves.", "site_and_mechanism": "directly", "bonds_to_form": ["Si46–H73"], "bonds_to_break": ["Si72–H73", "Si72–Si46"]}, "outcome": "One saddle was found on the path.", "values": [{"quantity": "barrier", "definition": "The energy of the saddle less that of the surface before the step.", "eV": {"r²SCAN+rVV10": 2.27, "CCSD(T) on a cluster": 2.45, "HSE06-D3(BJ)": 2.31, "rev-vdW-DF2": 2.13, "RPBE": 2.17, "ωB97M-V": 2.36}, "agreement": "The slab's 4 methods with dispersion span 0.23 eV, or 10% of r²SCAN+rVV10's value.", "zero_point_term_to_add_eV": {"r²SCAN+rVV10": -0.08}}, {"quantity": "reverse barrier", "definition": "The energy of the saddle less that of the path's end.", "eV": {"r²SCAN+rVV10": 0.71, "CCSD(T) on a cluster": 0.93, "HSE06-D3(BJ)": 0.78, "rev-vdW-DF2": 0.85, "RPBE": 0.9, "ωB97M-V": 1.02}, "agreement": "The slab's 4 methods with dispersion span 0.31 eV, or 44% of r²SCAN+rVV10's value.", "zero_point_term_to_add_eV": {"r²SCAN+rVV10": 0.0}}, {"quantity": "reaction energy", "definition": "The energy of the products apart less that of the surface before the step. It's negative where the step releases energy. The surface after is the lowest of 2 relaxed forms.", "eV": {"r²SCAN+rVV10": 1.85, "CCSD(T) on a cluster": 1.64, "HSE06-D3(BJ)": 1.88, "rev-vdW-DF2": 1.52, "RPBE": 1.17, "ωB97M-V": 1.49}, "agreement": "The slab's 4 methods with dispersion agree on the sign, and span 0.39 eV, or 21% of r²SCAN+rVV10's value. RPBE, without dispersion, has the same sign as r²SCAN+rVV10.", "zero_point_term_to_add_eV": {"r²SCAN+rVV10": -0.09}}, {"quantity": "reaction energy before anything leaves", "definition": "The energy of the path's end less that of the surface before the step.", "eV": {"r²SCAN+rVV10": 1.56, "CCSD(T) on a cluster": 1.52, "HSE06-D3(BJ)": 1.53, "rev-vdW-DF2": 1.28, "RPBE": 1.27, "ωB97M-V": 1.35}, "agreement": "The slab's 4 methods with dispersion agree on the sign, and span 0.28 eV, or 18% of r²SCAN+rVV10's value. RPBE, without dispersion, has the same sign as r²SCAN+rVV10.", "zero_point_term_to_add_eV": {"r²SCAN+rVV10": -0.07}}, {"quantity": "desorption energy of what leaves", "definition": "The energy of the products apart less that of the path's end. It includes the surface's relaxation afterwards, and no barrier to it was searched for.", "eV": {"r²SCAN+rVV10": 0.29, "CCSD(T) on a cluster": 0.13, "HSE06-D3(BJ)": 0.35, "rev-vdW-DF2": 0.23, "RPBE": -0.1, "ωB97M-V": 0.14}, "agreement": "The slab's 4 methods with dispersion agree on the sign, and span 0.21 eV, or 72% of r²SCAN+rVV10's value. RPBE, without dispersion, has the opposite sign to r²SCAN+rVV10.", "zero_point_term_to_add_eV": {"r²SCAN+rVV10": -0.01}}], "rate_constants": {"about": "log₁₀ of rates in s⁻¹ over one saddle at one site, by harmonic transition-state theory. Each takes its method's energies, and r²SCAN+rVV10's quantum vibrations of the atoms that the zero-point terms cover, with those under 50 cm⁻¹ raised to that. The spread is that of the methods with dispersion. It isn't the whole error, since tunnelling, other paths, anharmonic motion and the other atoms' entropy are left out. None is given where a barrier is too low for the theory, or from a molecule that the method binds by under 3kT. They haven't been checked against measurements, and aren't rates of growth or etching.", "tables": [{"of": "From the surface before the step over the saddle.", "rates": [{"celsius": 25, "log10_per_second": {"r²SCAN+rVV10": -24.6, "CCSD(T) on a cluster": -27.6, "HSE06-D3(BJ)": -25.2, "rev-vdW-DF2": -22.2, "RPBE": -22.9, "ωB97M-V": -26.1}, "spread_in_decades": 5.4}, {"celsius": 250, "log10_per_second": {"r²SCAN+rVV10": -8.5, "CCSD(T) on a cluster": -10.2, "HSE06-D3(BJ)": -8.8, "rev-vdW-DF2": -7.1, "RPBE": -7.5, "ωB97M-V": -9.3}, "spread_in_decades": 3.1}, {"celsius": 600, "log10_per_second": {"r²SCAN+rVV10": 0.1, "CCSD(T) on a cluster": -0.9, "HSE06-D3(BJ)": -0.1, "rev-vdW-DF2": 0.9, "RPBE": 0.7, "ωB97M-V": -0.4}, "spread_in_decades": 1.8}]}, {"of": "Backwards from the path's end over the saddle.", "rates": [{"celsius": 25, "log10_per_second": {"r²SCAN+rVV10": 0.0, "CCSD(T) on a cluster": -3.7, "HSE06-D3(BJ)": -1.2, "rev-vdW-DF2": -2.3, "RPBE": null, "ωB97M-V": -5.2}, "spread_in_decades": 5.2}, {"celsius": 250, "log10_per_second": {"r²SCAN+rVV10": 5.1, "CCSD(T) on a cluster": null, "HSE06-D3(BJ)": 4.5, "rev-vdW-DF2": 3.8, "RPBE": null, "ωB97M-V": null}}, {"celsius": 600, "log10_per_second": {"r²SCAN+rVV10": 7.8, "CCSD(T) on a cluster": null, "HSE06-D3(BJ)": 7.4, "rev-vdW-DF2": null, "RPBE": null, "ωB97M-V": null}}]}]}, "notes": ["A separate search over sites and conformers found no product of this equation alone that lies more than 0.05 eV below this path's."], "states": {"about": "All of these are r²SCAN+rVV10's, unless a key names another method. An atom's number is its place in the cell, and a bonded neighbour is any atom within about 1.3 times the sum of the covalent radii, which at a saddle can be a mere contact. Energies count from the surface before the step, with any arriving gas far away. An imaginary wavenumber is from DFT's curvature along a direction that the optimiser's model gave, so its size is a lower limit. Stiff vibrations are the harmonic ones above 1300 cm⁻¹, of the atoms around the reacting bonds alone. Bader's charges are left out where their basins were doubtful, and on a slab with covalent bonds between like atoms, where their signs can mislead. Löwdin's are on another scale, and are too positive by the electrons that their orbitals miss, as their mean shows. A slab's gap and edges are those of the whole thin slab at its k-points, surface states and underside included, so they aren't the material's own. Those points omit Γ, so they can overstate even the slab's gap, and serve only to compare states. Where a molecule has no bound empty level, its LUMO is a state of its box. The dipole is the whole cell's, and is positive where its positive end is on top.", "in_order": [{"state": "the surface before the step", "is": "a minimum", "energy_eV": 0.0, "lengths_Å": {"Si46–H73": 3.27, "Si72–H73": 1.48, "Si72–Si46": 2.33}, "stiff_vibrations_per_cm": [2229], "bonded_neighbours_Å": {"Si46": "Si72 2.33, Si37 2.35, Si45 2.35, Si43 2.35", "Si72": "H73 1.48, F75 1.59, F74 1.59, Si46 2.33", "H73": "Si72 1.48"}, "loewdin_charges_e": {"Si46": -0.06, "Si72": 1.37, "H73": -0.12, "mean of all atoms": 0.04}, "gap_eV": {"r²SCAN+rVV10": 1.42, "HSE06-D3(BJ)": 1.85}, "band_edges_from_the_vacuum_eV": {"r²SCAN+rVV10": {"highest_filled": -5.29, "lowest_empty": -3.87}, "HSE06-D3(BJ)": {"highest_filled": -5.54, "lowest_empty": -3.7}}, "dipole_e_Å": -0.16}, {"state": "the path's start", "is": "a minimum", "energy_eV": 0.0, "lengths_Å": {"Si46–H73": 3.27, "Si72–H73": 1.48, "Si72–Si46": 2.33}}, {"state": "the saddle", "is": "a saddle", "energy_eV": 2.27, "lengths_Å": {"Si46–H73": 1.78, "Si72–H73": 1.71, "Si72–Si46": 2.34}, "angles_deg": {"Si72–H73–Si46": 84, "Si72–Si46–H73": 47}, "imaginary_wavenumber_per_cm": 365, "stiff_vibrations_per_cm": [1412], "bonded_neighbours_Å": {"Si46": "H73 1.78, Si72 2.34, Si45 2.35, Si37 2.37, Si43 2.37", "Si72": "F75 1.60, F74 1.60, H73 1.71, Si46 2.34", "H73": "Si72 1.71, Si46 1.78"}, "loewdin_charges_e": {"Si46": 0.19, "Si72": 1.12, "H73": -0.07, "mean of all atoms": 0.04}, "gap_eV": {"r²SCAN+rVV10": 1.42, "HSE06-D3(BJ)": 1.84}, "dipole_e_Å": -0.23}, {"state": "the path's end", "is": "a minimum", "energy_eV": 1.56, "lengths_Å": {"Si46–H73": 1.54, "Si72–H73": 2.0, "Si72–Si46": 3.47}, "stiff_vibrations_per_cm": [1793], "bonded_neighbours_Å": {"Si46": "H73 1.54, Si37 2.34, Si43 2.34, Si45 2.34", "Si72": "F75 1.61, F74 1.61", "H73": "Si46 1.54"}, "loewdin_charges_e": {"Si46": 0.21, "Si72": 1.03, "H73": -0.11, "mean of all atoms": 0.04}, "gap_eV": {"r²SCAN+rVV10": 1.42, "HSE06-D3(BJ)": 1.84}, "dipole_e_Å": -0.15}, {"state": "the surface after the step", "is": "a minimum", "lengths_Å": {"Si46–H73": 1.5}, "stiff_vibrations_per_cm": [2144], "bonded_neighbours_Å": {"Si46": "H73 1.50, Si37 2.35, Si45 2.35, Si43 2.35", "H73": "Si46 1.50"}, "loewdin_charges_e": {"Si46": 0.15, "H73": -0.05, "mean of all atoms": 0.04}, "gap_eV": {"r²SCAN+rVV10": 1.42, "HSE06-D3(BJ)": 1.85}, "band_edges_from_the_vacuum_eV": {"r²SCAN+rVV10": {"highest_filled": -5.04, "lowest_empty": -3.62}, "HSE06-D3(BJ)": {"highest_filled": -5.27, "lowest_empty": -3.43}}, "dipole_e_Å": 0.0}, {"state": "the leaving gas", "is": "a molecule of SiF₂", "bonded_neighbours_Å": {"Si72": "F75 1.60, F74 1.60"}, "loewdin_charges_e": {"Si72": 1.11, "mean of all atoms": 0.06}, "homo_lumo_gap_eV": {"r²SCAN+rVV10": 4.47, "HSE06-D3(BJ)": 5.39}}]}, "structures": {"about": "Positions in Å of the reacting groups and the atoms that hold them, with the vacuum along +z. The minima and saddles are r²SCAN+rVV10's. The slab is periodic in its plane, so two bonded atoms may be printed a cell apart.", "the path's start": "Si37 5.77 5.55 13.77; Si43 1.92 5.55 13.76; Si45 3.85 2.21 13.76; Si46 3.84 4.43 14.51; Si72 3.83 4.44 16.84; H73 2.63 3.86 17.50; F74 5.09 3.63 17.39; F75 3.98 5.93 17.36", "the saddle": "Si37 5.77 5.54 13.76; Si43 1.92 5.54 13.75; Si45 3.85 2.17 13.79; Si46 3.85 4.39 14.53; Si72 4.36 3.95 16.77; H73 2.86 4.20 15.99; F74 3.94 2.58 17.48; F75 4.18 5.07 17.90", "the path's end": "Si37 5.79 5.56 13.75; Si43 1.91 5.56 13.79; Si45 3.84 2.20 13.77; Si46 3.86 4.44 14.46; Si72 3.17 4.41 17.86; H73 3.93 4.44 16.00; F74 2.17 3.21 17.46; F75 2.22 5.67 17.53"}, "run_times": ["relaxations with the learned potential PET-MAD and D3(BJ) (75 atoms): 53 s on 8 vCPUs (AMD EPYC).", "r²SCAN+rVV10 relaxation, with the learned potential PET-MAD choosing the steps, 9 runs (72 to 75 atoms): 30 to 125 s each on 16 vCPUs (AMD EPYC, Intel Xeon).", "r²SCAN+rVV10 single point, with a search for lower electronic states, 12 runs (72 to 75 atoms): 47 to 169 s each on 16 vCPUs (AMD EPYC, Intel Xeon).", "search for the step's paths with the learned potential PET-MAD and D3(BJ) (75 atoms): 663 s on 16 vCPUs (AMD EPYC).", "starts for a second search with the learned potential PET-MAD and D3(BJ) (75 atoms): 174 s on 8 vCPUs (Intel Xeon).", "searches for saddles and their ends with a learned potential, and not DFT (75 atoms): 66 s on one shared H100.", "single points on a second search's paths with the learned potential PET-MAD and D3(BJ) (75 atoms): 22 s on 4 vCPUs (Intel Xeon).", "r²SCAN+rVV10 search for saddles and their ends in the DFT code, with the learned potential PET-MAD choosing the steps (75 atoms): 606 s on 16 vCPUs (AMD EPYC).", "search for the lowest product with the learned potential PET-MAD and D3(BJ) (75 atoms): 78 s on 16 vCPUs (AMD EPYC).", "first guesses at the step's saddles with the learned potential PET-MAD and D3(BJ) (75 atoms): 310 s on 16 vCPUs (AMD EPYC).", "relaxations with a learned potential, and not DFT (72 atoms): 8 s on one shared H100.", "checks of the proposed structures with the learned potential PET-MAD and D3(BJ) (75 atoms): 18 s on 8 vCPUs (AMD EPYC).", "r²SCAN+rVV10 relaxation of a molecule in the DFT code, with the learned potential PET-MAD choosing the steps (3 atoms): 16 s on 8 vCPUs (AMD EPYC).", "r²SCAN+rVV10 single point of a molecule in the DFT code, with a search for lower electronic states (3 atoms): 79 s on 8 vCPUs (Intel Xeon).", "rev-vdW-DF2 single point of a molecule in the DFT code, with a search for lower electronic states (3 atoms): 16 s on 8 vCPUs (AMD EPYC).", "RPBE single point of a molecule in the DFT code, with a search for lower electronic states (3 atoms): 10 s on 8 vCPUs (AMD EPYC).", "HSE06-D3(BJ) single point of a molecule in the DFT code, with a search for lower electronic states (3 atoms): 17 s on 8 vCPUs (AMD EPYC).", "ωB97M-V single point of a molecule in the DFT code, with a search for lower electronic states (3 atoms): 36 s on 8 vCPUs (AMD EPYC).", "rev-vdW-DF2 single point, with a search for lower electronic states (75 atoms): 50 s on 16 vCPUs (AMD EPYC).", "RPBE single point, with a search for lower electronic states (75 atoms): 29 s on 16 vCPUs (AMD EPYC).", "HSE06-D3(BJ) single point, with a search for lower electronic states (75 atoms): 13 s on one H200.", "ωB97M-V single point, with a search for lower electronic states (75 atoms): 37 s on one H200.", "rev-vdW-DF2 single points on 3 structures in the DFT code, with a search for lower electronic states (75 atoms): 124 s on 16 vCPUs (AMD EPYC).", "RPBE single points on 3 structures in the DFT code, with a search for lower electronic states (75 atoms): 125 s on 16 vCPUs (Intel Xeon).", "HSE06-D3(BJ) single points on 3 structures in the DFT code, with a search for lower electronic states (75 atoms): 37 s on one H200.", "ωB97M-V single points on 3 structures in the DFT code, with a search for lower electronic states (75 atoms): 111 s on one H200.", "r²SCAN+rVV10 force constants by finite differences in the DFT code, 4 runs (72 to 75 atoms): 264 to 553 s each on 16 vCPUs (AMD EPYC, Intel Xeon).", "r²SCAN+rVV10 force constants by finite differences in the DFT code (3 atoms): 110 s on 8 vCPUs (Intel Xeon).", "single points of a molecule or a capped cluster in HSE06-D3(BJ), ωB97M-V, r²SCAN+rVV10, in a triple-zeta basis, in the DFT code, 5 runs (3 to 17 atoms): 5 to 18 s each on 8 vCPUs (AMD EPYC, Intel Xeon).", "CCSD(T) of a molecule or a capped cluster in a triple-zeta basis, with MP2 in a quadruple-zeta one, in the DFT code, 3 runs (17 atoms): 40 to 50 s each on 16 vCPUs (AMD EPYC).", "CCSD(T) of a molecule or a capped cluster in a triple-zeta basis, with MP2 in a quadruple-zeta one, in the DFT code, 2 runs (3 to 14 atoms): 6 to 57 s each on 8 vCPUs (AMD EPYC, Intel Xeon)."]}